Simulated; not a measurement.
{"formula": "Ag2InBS4", "space_group": "I-4", "property": "point defect", "of": {"defect": "Mg on In's site"}, "method": {"name": "r²SCAN supercell at one k-point, searched from several starting structures in PBEsol, corrected for its size, and set against HSE06's band edges", "program": "VASP 6.6.1, with our DFT code for the band edges and the permittivity, and pydefect 0.10.1 for the correction", "known_error": "Twenty-four acceptors' levels were 0.26 eV from measured ones on average, and mostly too deep; formation energies were 0.5 eV off for Schottky and Frenkel pairs, nearly all in halides, and a like calculation of neutral oxygen vacancies was 0.8 eV off."}, "notes": ["Charges from +1 to −1 were calculated, in a supercell of 48 atoms whose images lie 10.3 Å apart. There, at one mean-value k-point, away from Γ, VASP relaxed seven defect structures with PBEsol, and then, with r²SCAN, the best at each charge that the defect held. A relaxation stops, often at its first step in the second functional, once it is predicted to gain under 4 meV more in the first or 8 meV in the second, and that gain is counted. One that runs out of steps may have up to 50 meV left. The size correction (after Kumagai and Oba) uses a static permittivity of 9.6 to 10.1 by axis.", "Only the nearest neighbours are listed, so longer bonds may be left out.", "The remaining notes are on the crystal's structure and ground state.", "r²SCAN puts Cu's and Ag's filled d levels too high, so such a compound's gap is typically 0.6 to 1.1 eV too narrow, and can close."], "values": {"host_band_gap_eV": 2.15, "stable_charges": [0, -1], "transition_levels": [{"charges": "0/-1", "above_valence_band_eV": 0.11, "below_conduction_band_eV": 2.04, "kind": "shallow acceptor"}], "formation_energy_with_fermi_level_at_valence_band_top_eV": {"0": 0.99, "-1": 1.1}, "formation_energy_with_fermi_level_in_mid_gap_eV": 0.03, "growth_for_these_energies": {"favours_the_defect": "most", "chemical_potentials_from_elements_at_0_K_eV": {"Mg": -3.17, "In": -1.83}, "in_equilibrium_with": ["the phases into which the crystal would decompose, in its place", "solid AgBS₂ (structure by analogy)", "solid AgInS₂ from the Materials Project", "solid BS₂", "solid MgS from the Materials Project", "solid Ag₃BS₃ (structure by analogy)"]}}, "structure": {"cell": {"a": 5.657, "c": 10.108}, "sites": [["Ag", "2a", 0, 0, 0], ["Ag", "2c", 0, 0.5, 0.25], ["In", "2b", 0, 0, 0.5], ["B", "2d", 0, 0.5, 0.75], ["S", "8g", 0.1993, 0.2954, 0.6437]], "relaxed_in": "r²SCAN", "starting_structure": "a calculated one, made by putting other elements into a structure from the Materials Project or the Crystallography Open Database and relaxing it with the learned potential PET-OMat"}, "ground_state": {"method": "r²SCAN", "program": "our DFT code", "energy_above_hull_meV_per_atom": 23, "magnetic_order": "none"}, "notes_on_the_results": {"notes": ["Aligned by the mean electrostatic potential, HSE06's valence-band top lies 0.50 eV below r²SCAN's, and its conduction-band bottom 0.19 eV above r²SCAN's, whose gap is 1.46 eV with the supercell's settings. Unless it is said below, a deep level stays put while those edges move, so its depth changes by that edge's shift.", "The level (0/−1) is shallow: no deeper state of its hole was found by a search that began in PBEsol, and a hydrogen-like model with a calculated band mass of 0.81 free-electron masses binds it by roughly 0.11 eV.", "At a charge of −1, it has 4 S at 2.42 Å, where In had 4 S at 2.48 Å.", "These energies put the crystal 23 meV per atom above its competing phases of other formulas, which is within the functional's error, so it is taken as level with them, which narrows the chemical potentials' range or fixes them.", "With the Fermi level less than 1.05 eV below the conduction-band bottom its energy is below zero, so it would form until it had pushed the Fermi level back."]}, "run_times": {"this_property": ["Our DFT code, r²SCAN single point (8 atoms, 4×4×4 k-mesh): 4 s on 4 vCPUs (AMD EPYC 9R45).", "Our DFT code, HSE06 single point with band energies (8 atoms, 5×5×5 k-mesh, bands at 2 k-points): 61 s on 16 vCPUs (AMD EPYC).", "Our DFT code, r²SCAN single point with band energies (8 atoms, 5×5×5 k-mesh, bands at 4 k-points): 8 s on 4 vCPUs (AMD EPYC).", "Our DFT code, r²SCAN DFPT Γ-point phonons, permittivity and Born charges with their ground state (8 atoms, 5×5×5 k-mesh, further k-points of its own for the field's response): 37 s on 16 vCPUs (AMD EPYC).", "pydefect, finite-size charge corrections, 7 runs: 2 s each on 4 vCPUs, summing to 14 s.", "Its runs, timed or not, include those on the perfect crystal, and any on an element, but not those behind its hull of competing phases."]}}